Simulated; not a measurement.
{"formula": "Mg2GeO4", "space_group": "Pnma", "property": "relaxed structure and formation energy", "method": {"name": "r²SCAN", "program": "dft", "known_error": "On oxides and halides in our tests, it missed measured formation enthalpies by 0.07 eV per atom and volumes by 1% on average. Its competing phases and elements may have used any of our builds. Put on one zero, their energies agreed within 0.13 meV per atom in nine of ten, but about one magnetic run in fifty ended in another state."}, "notes": ["A learned potential took the relaxation's first steps, and DFT finished it. No distortion of lower symmetry was looked for, except any that an order of spins or orbitals brings, so the crystal may be unstable against one.", "The hull is built from a list of measured and predicted phases of these elements, in the same method. Most of those were relaxed by a learned potential and then loosely by DFT, which in a few left the potential's cell as it was.", "A label such as Mg1 counts that element's sites, in the structure's order.", "The formation energy is relative to hcp Mg, diamond Ge and O₂ molecules.", "A real form can lie above another if it is made at high pressure or temperature. DFT can also misrank two forms, as r²SCAN puts rutile above anatase, and hcp Co above bcc.", "The gap in r²SCAN is typically 20 to 30% too narrow, by our tests."], "values": {"formation_energy_eV_per_atom": -2.55, "energy_above_hull_meV_per_atom": 18, "cohesive_energy_eV_per_atom": 5.22, "band_gap_eV": 4.35, "gap_is_direct": true, "least_direct_gap_eV": 4.35, "density_g_per_cm3": 4.04, "volume_Å3_per_atom": 10.88, "magnetic_order": "none", "dimensions_of_bonding": 3, "is_polar": false, "nearest_neighbours_Å": {"Ge–O": 1.73, "Mg–O": 2.05}, "neighbours": {"Mg1": "6 O (2 at 2.06, 2 at 2.10 and 2 at 2.14 Å) [MgO₆ octahedron, angles 79 to 101°]", "Mg2": "6 O at 2.05 to 2.24 Å [MgO₆ octahedron, angles 76 to 104°]", "Ge": "4 O (1 at 1.73, 2 at 1.76 and 1 at 1.79 Å) [GeO₄ tetrahedron, angles 99 to 119°]", "O1": "1 Ge at 1.79 Å and 3 Mg (1 at 2.05 and 2 at 2.10 Å)", "O2": "1 Ge at 1.73 Å and 3 Mg (2 at 2.06 and 1 at 2.14 Å)", "O3": "1 Ge at 1.76 Å and 3 Mg (1 at 2.07, 1 at 2.14 and 1 at 2.24 Å)"}, "shortest_distances_of_other_pairs_Å": {"Mg–Ge": 2.79, "Mg–Mg": 3.01, "Ge–Ge": 3.64}, "lowest_mixture_of_other_formulas": [{"formula": "Mg14Ge5O24", "space_group": "Pbam", "share_of_atoms": 0.682, "formation_energy_eV_per_atom": -2.642, "structure_is_from": "the Materials Project"}, {"formula": "MgGeO3", "space_group": "C2/c", "share_of_atoms": 0.318, "formation_energy_eV_per_atom": -2.351, "structure_is_from": "the Materials Project"}], "energy_above_that_mixture_meV_per_atom": 0}, "measured": ["The measured bulk modulus is 124.6 GPa, with the pressure derivative fixed at a computed 3.86, at room temperature, by x-ray diffraction under pressure, on a powder (Valli Divya et al., arXiv:2309.11336, 2023).", "The measured longitudinal speed of sound is 7.4 km/s, under a pressure of 0.75 GPa, at room temperature, by ultrasonic pulse superposition, on a polycrystal (Liebermann, Geophysical Journal of the Royal Astronomical Society, 1975).", "The measured transverse speed of sound is 4.22 km/s, under a pressure of 0.75 GPa, at room temperature, by ultrasonic pulse superposition, on a polycrystal (Liebermann, Geophysical Journal of the Royal Astronomical Society, 1975).", "The measured melting point is 2128 ± 30 K (quoted by Lyon and Ehlers, American Mineralogist, 1970).", "Measured: density 4.029 g/cm³ (olivine, single crystal, 298 K).", "Measured on Mg2GeO4 (spinel, Fd-3m): optical gap 5.1 eV (film, spectroscopic ellipsometry).", "Measured on Mg2GeO4 (Fd-3m): volume 10.01 Å³/atom (diffraction)."], "structure": {"cell": {"a": 10.292, "b": 6.023, "c": 4.913}, "sites": [["Mg", "4a", 0, 0, 0], ["Mg", "4c", 0.2243, 0.25, 0.4928], ["Ge", "4c", 0.4053, 0.25, 0.9356], ["O", "4c", 0.06, 0.25, 0.7292], ["O", "4c", 0.4082, 0.25, 0.2883], ["O", "8d", 0.1647, 0.521, 0.2661]], "relaxed_in": "r²SCAN", "before_relaxation": {"source": "a calculated one from the Materials Project", "space_group": "Pnma", "cell": {"a": 10.283, "b": 6.027, "c": 4.915}, "sites": [["Mg", "4a", 0, 0, 0], ["Mg", "4c", 0.2236, 0.25, 0.4919], ["Ge", "4c", 0.405, 0.25, 0.9357], ["O", "4c", 0.0601, 0.25, 0.7293], ["O", "4c", 0.4081, 0.25, 0.2889], ["O", "8d", 0.1648, 0.5206, 0.2655]]}}, "notes_on_the_results": {"notes": ["Through its 6 O, Mg1 shares edges with 4 Mg and 2 Ge, and corners with 4 Mg (Mg–O–Mg 121 to 127°) and 2 Ge. Through its 6 O, Mg2 shares edges with 2 Mg and 1 Ge, and corners with 8 Mg (Mg–O–Mg 121 to 131°) and 4 Ge. Through its 4 O, Ge shares edges with 3 Mg, and corners with 6 Mg.", "The crystal lies 18 meV per atom above another structure of this formula, a measured one (COD 9010486) in space group Fd-3m. That structure has a formation energy of −2.568 eV per atom and 10.0 Å³ per atom, and is listed with 14 atoms in its primitive cell. On its own mesh of k-points, that structure's gap is 4.1 eV in r²SCAN.", "The relaxed crystal is itself among the listed phases, one from the Materials Project, and the Materials Project or the COD lists a sample in its space group.", "No moments survive from a start with parallel spins.", "The band gap is direct, at Γ."]}, "run_times": {"relaxation_and_ground_state": ["r²SCAN single point (28 atoms, 36 k-points, spin-polarised): 12 s on 4 vCPUs (AMD EPYC).", "r²SCAN single point (28 atoms, 120 k-points): 10 s on 16 vCPUs (AMD EPYC).", "r²SCAN relaxation (28 atoms, 36 k-points, 4 steps): 5 s on 16 vCPUs (AMD EPYC).", "r²SCAN single point with band energies (28 atoms, 36 k-points, bands at 72 k-points): 12 s on 16 vCPUs (Intel Xeon).", "r²SCAN single point with band energies (28 atoms, 36 k-points, bands at 4 k-points): 13 s on 4 vCPUs (AMD EPYC).", "Together these used 8.9 vCPU-minutes."]}}